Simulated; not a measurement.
{"material": "amorphous SiO₂/largely crystalline HfO₂ with an oxide layer of 50% Al and 50% Zr", "family": "dipole layers between amorphous silica and largely crystalline hafnia", "design": {"dopant": "Al", "codopant": "Zr", "share": 50}, "added_cations_1e14_per_cm2": {"Al": 3.63, "Zr": 3.63}, "method": "Learned potentials made this structure. NEP89 quenched the two films, and PET-MAD relaxed them, and then, with every mass set to 25 u, melted the middle of the stack at 5000 K, held it at 3200 K for 4.5 ps, cooled it to 1400 K in 9 ps and then to 100 K, and relaxed it. r²SCAN at 500 eV (PAW, Γ point, dipole correction) then relaxed it for up to 12 steps, towards 0.12 eV/Å. Atoms tagged 0 stayed where the potentials put them, and those tagged 2 moved as one body. The undoped stacks' and crystalline oxides' values were calculated beforehand in the DFT code, with the same PAW files. A threshold shift is the vacuum step of a blank, which is the same stack with a layer of HfO₂, less this stack's.", "check_against_measurements": "This method missed its check: for six elements, differences between mean shifts were 0.32 V off, where 0.25 was allowed and predicting no change gives 0.44. That supports a large change's direction, and not its size. The other quantities are unchecked. Measured with Al alone, in other stacks: +40 mV for each 10¹⁴/cm² (Suarez-Segovia et al., IEEE Electron Device Letters), and +0.12 V for 0.56 nm of its oxide (Zheng et al., IEEE Transactions on Electron Devices, 2022). No measured shift was compared for Zr.", "limits": "There is no silicon channel, gate metal or fixed charge, and the layer was put at the interface by hand. The potentials have no explicit long-range electrostatics. PET-MAD's energies favour large dipoles more than r²SCAN's do, so it probably exaggerates differences between layers. The slab's free faces can set its gap. The melt's height is fixed by an assumed volume for each oxide, which the added thickness mostly repeats.", "note": "This is one small glass. Its step scatters from glass to glass by 0.6 to 1.2 V, depending on the layer, so only the mean of many is a prediction. A state's shares are as the DFT code divides it among the atoms, and another division would give other shares.", "zero_of_the_shifts": "The blank only adds HfO₂ to HfO₂, which should shift nothing, yet its vacuum step lies 0.26 ± 0.05 V from that of the stack with no layer, for an unknown cause. So the zero of these shifts is unsure by about that much, and those from the blank were mostly more negative than the measured ones.", "threshold_shift_of_all_cells_V": {"mean": 0.092, "standard_error": 0.076, "cells": 128, "mean_from_the_stack_with_no_layer": 0.357}, "r2SCAN": {"vacuum_step_hafnia_less_silica_eV": -2.168, "slab_gap_eV": 3.649, "highest_filled_state_shares": {"Si": 0.04, "O": 0.95, "Hf": 0.0, "Al": 0.01, "Zr": 0.0}, "lowest_empty_state_shares": {"Si": 0.0, "O": 0.37, "Hf": 0.44, "Al": 0.0, "Zr": 0.19}, "threshold_shift_V": 0.776, "largest_force_left_eV_per_angstrom": 0.093, "dopants": {"Al": {"effective_coordination_number": 3.89, "oxygen_bond_angstrom": 1.753, "share_of_its_oxygens_on_Si": 0.62, "share_of_its_oxygens_on_Hf": 0.31}, "Zr": {"effective_coordination_number": 5.09, "oxygen_bond_angstrom": 2.069, "share_of_its_oxygens_on_Si": 0.22, "share_of_its_oxygens_on_Hf": 0.72}}, "Si_O_Si_bridges": 42, "oxygens_on_one_Si": 12, "O_O_bonds": 0}, "structure_from_the_learned_potentials": {"cell_angstrom": [10.5, 10.5, 29.0], "elements": "Si O O O O O O O O O Si Si O Si O O O O O Si O O Si Si Si O O Si O O O O O Si Si Si Si O O O Si O Si O O Si O Si O O O O O O O Si Si O O Si O Si Si O O Si O O O O O Si Hf Hf O Hf Hf O O O Hf O Hf O O O O O O O O O O O Hf Hf O O O O O O O O O O O Hf O O O Hf O Hf Hf O Hf O O Hf O Hf Hf O O Hf O O Hf O O Hf Hf O Hf O O O Hf O Hf O O Hf O O O O O Al O Al Zr O O Zr Al O O O O Zr O Al Zr O", "tags": "0100100000001111101000011001101000111101010101101010101100100110000111101112121222122222222111221122211212211212121112121222111221112121111212211111111111111111111111", "positions_angstrom": [[1.001, 0.464, 6.295], [0.895, 9.108, 9.844], [0.733, 9.462, 5.668], [10.414, 1.648, 5.953], [1.873, 6.552, 9.976], [9.079, 9.995, 8.632], [3.467, 5.588, 7.507], [7.79, 6.24, 5.307], [2.524, 7.428, 5.682], [0.857, 7.606, 7.62], [3.625, 1.691, 6.758], [9.263, 5.832, 5.889], [2.78, 3.719, 14.893], [3.953, 6.828, 13.55], [0.877, 9.22, 15.154], [6.441, 3.058, 12.245], [8.466, 3.967, 15.411], [1.061, 4.887, 7.856], [0.428, 0.376, 13.095], [0.24, 6.236, 8.249], [2.949, 3.075, 7.245], [9.174, 3.035, 7.986], [0.988, 7.881, 6.017], [8.005, 3.153, 11.816], [1.757, 5.0, 10.685], [4.939, 6.402, 5.358], [7.831, 2.153, 5.928], [0.276, 0.105, 14.67], [9.985, 6.826, 9.732], [4.55, 7.909, 7.439], [4.908, 1.685, 10.298], [6.599, 3.22, 7.986], [0.977, 0.293, 7.9], [2.572, 4.368, 8.119], [5.351, 1.896, 11.852], [0.057, 10.344, 9.2], [0.768, 7.663, 10.484], [7.547, 9.235, 10.489], [10.41, 6.859, 5.297], [6.138, 8.474, 12.243], [3.802, 6.824, 6.474], [7.962, 2.482, 10.302], [9.294, 2.764, 6.363], [7.999, 4.896, 9.452], [5.089, 1.95, 6.091], [5.031, 8.175, 11.025], [2.77, 4.157, 9.721], [7.906, 3.385, 8.963], [0.253, 4.491, 10.463], [3.947, 0.714, 7.992], [9.192, 0.291, 15.18], [9.305, 6.053, 7.514], [10.249, 0.741, 10.554], [6.349, 5.993, 7.468], [0.554, 7.635, 12.04], [7.107, 9.743, 11.956], [7.565, 9.588, 8.962], [6.233, 4.165, 5.532], [8.586, 10.057, 12.533], [6.339, 5.727, 5.862], [6.504, 0.295, 8.737], [4.944, 0.418, 9.272], [9.698, 0.706, 12.091], [2.498, 0.951, 5.847], [7.126, 8.416, 7.943], [6.422, 2.822, 6.399], [9.533, 4.225, 5.637], [6.164, 0.522, 12.253], [5.57, 7.231, 9.795], [4.098, 2.322, 12.744], [4.595, 9.57, 10.205], [5.906, 7.376, 8.174], [2.166, 2.956, 19.643], [5.551, 2.669, 19.594], [5.356, 2.939, 15.097], [8.833, 7.059, 23.274], [5.263, 8.38, 19.456], [1.83, 8.314, 21.69], [3.552, 9.574, 19.976], [1.833, 0.339, 21.885], [3.582, 9.726, 22.174], [5.332, 8.314, 21.692], [5.914, 7.787, 16.206], [0.085, 5.91, 23.698], [3.582, 3.103, 23.645], [8.832, 5.587, 21.888], [0.082, 8.349, 23.647], [5.331, 3.063, 21.689], [7.078, 3.102, 23.644], [7.082, 8.352, 23.65], [3.584, 0.663, 23.698], [5.739, 6.858, 18.17], [5.298, 1.207, 18.075], [3.573, 7.1, 19.637], [3.582, 4.474, 22.174], [0.082, 9.724, 22.176], [0.109, 6.531, 16.542], [9.456, 1.762, 18.323], [0.083, 3.101, 23.643], [7.081, 0.662, 23.703], [1.833, 3.064, 21.689], [4.891, 9.195, 17.611], [0.189, 3.948, 19.886], [3.583, 5.912, 23.701], [3.725, 4.269, 20.049], [8.831, 8.314, 21.692], [5.334, 0.338, 21.884], [6.57, 3.97, 16.253], [6.994, 9.455, 19.997], [5.331, 5.588, 21.885], [2.011, 5.167, 12.25], [7.082, 9.724, 22.178], [2.077, 9.064, 17.734], [1.834, 7.059, 23.272], [3.437, 0.282, 18.26], [1.839, 1.571, 18.224], [8.934, 5.998, 15.426], [8.831, 0.338, 21.889], [6.974, 4.184, 20.081], [5.333, 1.809, 23.272], [3.239, 6.536, 16.838], [8.832, 1.81, 23.274], [5.332, 7.059, 23.274], [7.081, 5.913, 23.698], [4.734, 7.738, 14.673], [0.285, 5.102, 18.063], [7.371, 1.663, 19.731], [0.083, 0.662, 23.699], [1.833, 1.811, 23.272], [8.506, 4.657, 12.028], [0.051, 9.655, 19.992], [1.706, 8.322, 19.597], [7.081, 4.475, 22.174], [5.358, 3.976, 17.916], [0.083, 4.475, 22.173], [4.546, 5.346, 13.536], [7.302, 2.03, 16.595], [10.069, 6.063, 13.94], [8.687, 10.456, 19.337], [1.835, 5.589, 21.882], [8.679, 3.259, 19.568], [3.578, 8.353, 23.644], [8.831, 3.064, 21.69], [4.034, 5.606, 18.396], [2.377, 6.978, 14.182], [3.722, 1.696, 19.869], [0.834, 6.684, 19.116], [8.826, 4.601, 18.03], [6.686, 5.872, 15.777], [9.218, 5.304, 10.578], [6.505, 9.82, 15.596], [4.168, 3.676, 13.85], [9.356, 2.262, 16.318], [0.31, 3.656, 16.556], [3.511, 1.008, 16.236], [5.545, 1.016, 16.108], [1.065, 6.367, 13.126], [0.729, 1.439, 15.491], [2.279, 4.235, 17.999], [9.027, 2.111, 12.564], [3.914, 7.489, 12.018], [1.773, 7.7, 16.163], [8.539, 9.681, 17.632], [8.229, 9.555, 15.948], [2.131, 2.691, 16.312], [8.06, 7.85, 15.647]]}, "structure_after_r2SCAN": {"cell_angstrom": [10.5, 10.5, 29.0], "elements": "Si O O O O O O O O O Si Si O Si O O O O O Si O O Si Si Si O O Si O O O O O Si Si Si Si O O O Si O Si O O Si O Si O O O O O O O Si Si O O Si O Si Si O O Si O O O O O Si Hf Hf O Hf Hf O O O Hf O Hf O O O O O O O O O O O Hf Hf O O O O O O O O O O O Hf O O O Hf O Hf Hf O Hf O O Hf O Hf Hf O O Hf O O Hf O O Hf Hf O Hf O O O Hf O Hf O O Hf O O O O O Al O Al Zr O O Zr Al O O O O Zr O Al Zr O", "tags": "0100100000001111101000011001101000111101010101101010101100100110000111101112121222122222222111221122211212211212121112121222111221112121111212211111111111111111111111", "positions_angstrom": [[1.001, 0.464, 6.295], [0.902, 9.057, 9.828], [0.733, 9.462, 5.668], [10.414, 1.648, 5.953], [1.994, 6.536, 10.014], [9.079, 9.995, 8.632], [3.467, 5.588, 7.507], [7.79, 6.24, 5.307], [2.524, 7.428, 5.682], [0.857, 7.606, 7.62], [3.625, 1.691, 6.758], [9.263, 5.832, 5.889], [3.111, 3.723, 14.988], [4.17, 6.817, 13.584], [1.151, 9.22, 15.192], [6.51, 3.027, 12.236], [8.792, 3.981, 15.489], [1.061, 4.887, 7.856], [0.549, 0.316, 13.085], [0.24, 6.236, 8.249], [2.949, 3.075, 7.245], [9.174, 3.035, 7.986], [0.988, 7.881, 6.017], [8.078, 3.075, 11.813], [1.881, 4.98, 10.705], [4.939, 6.402, 5.358], [7.831, 2.153, 5.928], [0.529, 0.093, 14.676], [10.079, 6.763, 9.768], [4.55, 7.909, 7.439], [4.923, 1.65, 10.335], [6.599, 3.22, 7.986], [0.977, 0.293, 7.9], [2.572, 4.368, 8.119], [5.428, 1.846, 11.87], [0.069, 10.304, 9.193], [0.869, 7.622, 10.503], [7.604, 9.227, 10.486], [10.41, 6.859, 5.297], [6.224, 8.437, 12.24], [3.802, 6.824, 6.474], [7.998, 2.449, 10.285], [9.294, 2.764, 6.363], [8.062, 4.878, 9.496], [5.089, 1.95, 6.091], [5.094, 8.166, 11.031], [2.842, 4.133, 9.702], [7.906, 3.385, 8.963], [0.375, 4.463, 10.536], [3.947, 0.714, 7.992], [9.47, 0.29, 15.245], [9.305, 6.053, 7.514], [10.292, 0.678, 10.57], [6.349, 5.993, 7.468], [0.719, 7.604, 12.068], [7.199, 9.698, 11.967], [7.565, 9.588, 8.962], [6.233, 4.165, 5.532], [8.684, 9.952, 12.57], [6.339, 5.727, 5.862], [6.504, 0.295, 8.737], [4.948, 0.41, 9.276], [9.778, 0.618, 12.114], [2.498, 0.951, 5.847], [7.126, 8.416, 7.943], [6.422, 2.822, 6.399], [9.533, 4.225, 5.637], [6.277, 0.49, 12.259], [5.598, 7.22, 9.796], [4.224, 2.267, 12.83], [4.63, 9.554, 10.218], [5.906, 7.376, 8.174], [2.544, 2.916, 19.679], [5.92, 2.629, 19.618], [5.679, 2.946, 15.093], [9.23, 6.982, 23.318], [5.645, 8.317, 19.491], [2.226, 8.236, 21.733], [3.942, 9.527, 20.022], [2.23, 0.261, 21.928], [3.979, 9.648, 22.217], [5.729, 8.236, 21.735], [6.194, 7.769, 16.217], [0.482, 5.832, 23.741], [3.979, 3.025, 23.688], [9.229, 5.509, 21.931], [0.479, 8.272, 23.69], [5.728, 2.986, 21.732], [7.475, 3.024, 23.687], [7.478, 8.274, 23.693], [3.98, 0.585, 23.742], [6.084, 6.81, 18.19], [5.651, 1.187, 18.082], [3.952, 7.047, 19.685], [3.979, 4.397, 22.217], [0.479, 9.647, 22.219], [0.418, 6.496, 16.584], [9.798, 1.697, 18.347], [0.48, 3.024, 23.686], [7.478, 0.585, 23.746], [2.23, 2.987, 21.732], [5.236, 9.153, 17.67], [0.574, 3.894, 19.928], [3.98, 5.834, 23.744], [4.113, 4.215, 20.085], [9.228, 8.236, 21.735], [5.731, 0.261, 21.927], [6.879, 3.975, 16.265], [7.378, 9.391, 20.039], [5.728, 5.511, 21.928], [2.204, 5.126, 12.263], [7.479, 9.647, 22.221], [2.437, 9.032, 17.776], [2.231, 6.981, 23.315], [3.809, 0.242, 18.308], [2.202, 1.532, 18.27], [9.23, 6.006, 15.468], [9.228, 0.26, 21.932], [7.356, 4.126, 20.124], [5.73, 1.732, 23.315], [3.545, 6.527, 16.888], [9.229, 1.732, 23.317], [5.729, 6.982, 23.317], [7.478, 5.835, 23.741], [4.967, 7.721, 14.708], [0.643, 5.06, 18.097], [7.731, 1.606, 19.765], [0.48, 0.584, 23.742], [2.23, 1.734, 23.315], [8.621, 4.56, 12.054], [0.435, 9.596, 20.037], [2.092, 8.272, 19.637], [7.478, 4.398, 22.217], [5.707, 3.954, 17.944], [0.48, 4.398, 22.216], [4.78, 5.343, 13.541], [7.616, 2.039, 16.618], [10.334, 6.007, 13.976], [9.053, 10.392, 19.358], [2.232, 5.512, 21.925], [9.055, 3.201, 19.612], [3.975, 8.275, 23.687], [9.228, 2.986, 21.733], [4.367, 5.569, 18.423], [2.603, 6.938, 14.227], [4.1, 1.649, 19.909], [1.224, 6.644, 19.142], [9.192, 4.549, 18.096], [6.961, 5.871, 15.786], [9.322, 5.22, 10.608], [6.794, 9.806, 15.631], [4.444, 3.663, 13.874], [9.665, 2.254, 16.354], [0.646, 3.602, 16.623], [3.853, 0.981, 16.276], [5.873, 1.027, 16.106], [1.3, 6.349, 13.134], [1.04, 1.441, 15.435], [2.64, 4.194, 18.036], [9.063, 2.005, 12.569], [4.014, 7.48, 12.063], [2.073, 7.691, 16.201], [8.88, 9.604, 17.665], [8.514, 9.538, 15.988], [2.448, 2.626, 16.343], [8.345, 7.847, 15.654]]}, "run_times": ["melt and quench of 2 cells with the learned potential PET-MAD, 64 runs (166 atoms): 2,160 to 4,729 s each on 4 vCPUs (Intel Xeon).", "r²SCAN relaxation, 128 runs (166 atoms): 83 to 837 s each on 16 vCPUs (AMD EPYC, Intel Xeon).", "HSE06 single point, 4 runs (166 atoms): 379 to 714 s each on 16 vCPUs (AMD EPYC, Intel Xeon)."]}